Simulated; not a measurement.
{"formula": "Ti3S", "space_group": "I-4", "property": "orbital make-up of the electronic states", "method": {"name": "r²SCAN, with Löwdin's projections of the states", "program": "our DFT code", "known_error": "In our tests on 61 crystals, our DFT code and VASP agreed within 0.05 eV on a centre and 1 point on a share nine times in ten, but another choice of orbitals often changes a share by 10 to 60% of itself, and typically moves a centre by 0.1 eV, or by 0.3 for an early metal's d and 0.7 for a metal's p."}, "notes": ["Our DFT code projects the states on free atoms' orbitals, made orthogonal by Löwdin's method, and our own script averages over energy, so counts and shares are approximate.", "A shell's centre is the mean energy of the middle 80% of its filled states, over all its element's atoms, and its marks are the means around their 10% and 90% points. Its count includes its share of the bonds, so a formally empty shell has one too.", "Energies are from the Fermi level, and states are counted down to −17 eV. A shell may have gaps between its marks, so its centre is a mean and needn't be a level. Weight in a distant band can pull a mark far out, and the centre too.", "Densities of states are of both spins, and are converged to about 5%, except beside narrow peaks and in dips. Those at the Fermi level are averaged over about 0.1 eV, so beside a steep edge they take in its tail.", "The rest of the states lies in shells that aren't named, such as most elements' outer s, or in no orbital, as between the atoms. Most metals' empty p shells aren't projected on, so their neighbours' counts and shares take in part of that weight."], "caution": "The crystal's structure or ground state is in some doubt; see the notes after the results.", "values": {"filled_shells": {"Ti 3d": {"electrons_per_atom": 3.1, "centre_eV": -1.51, "lower_mark_eV": -5.2, "upper_mark_eV": -0.3}, "S 3p": {"electrons_per_atom": 4.5, "centre_eV": -6.32, "lower_mark_eV": -7.3, "upper_mark_eV": -4.9}}, "states_at_the_fermi_level_per_eV_per_atom": 0.83, "mean_states_per_eV_per_atom_in_ranges_from_the_fermi_level": {"−1.5 to 0 eV": 1.03, "−0.3 to 0 eV": 0.81, "0 to 0.3 eV": 0.78, "0 to 1.5 eV": 0.93}, "shares_at_the_fermi_level_percent": {"Ti 3d": 87, "S 3p": 2, "the rest": 11}, "states_at_the_fermi_level_per_eV_per_atom_of_its_element": {"Ti 3d": 0.97, "S 3p": 0.06}}, "structure": {"cell": {"a": 9.913, "c": 4.867}, "sites": [["Ti", "8g", 0.0225, 0.1382, 0.2297], ["Ti", "8g", 0.0841, 0.605, 0.0222], ["Ti", "8g", 0.1805, 0.7173, 0.5049], ["S", "8g", 0.0389, 0.2088, 0.7252]], "relaxed_in": "r²SCAN", "starting_structure": "a guess, made by putting other elements into a known structure and scaling its cell"}, "ground_state": {"method": "r²SCAN", "program": "our DFT code", "energy_above_hull_meV_per_atom": 24, "magnetic_order": "none"}, "notes_on_the_results": {"notes": ["Within 1.5 eV of the Fermi level the density of states, per eV and atom and averaged over about 0.1 eV, is highest (1.49) at −1.25 eV. It stays above half of that from −2.28 to −0.48 eV, which reaches beyond those 1.5 eV. Within 1.5 eV of the Fermi level it is lowest (0.65) at +0.70 eV.", "The remaining notes are on the crystal's structure and ground state.", "The crystal lies 24 meV per atom above another structure of this formula, one from Alexandria in space group Cmcm."]}, "run_times": {"this_property": ["Our DFT code, r²SCAN single point with density of states (16 atoms, 8×8×8 k-mesh, 15×15×15 k-mesh for the density of states): 2.2 min on 16 vCPUs (AMD EPYC)."]}}